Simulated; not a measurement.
{"formula": "La3Pt4Al7", "space_group": "C2/m", "property": "optical response and colour of a metal", "method": {"name": "r²SCAN", "program": "dft", "known_error": "In our tests on 21 metals, its reflectance near 633 nm missed the measured one by 4 percentage points in the median, but by 19 to 28 in copper, TiN and AuAl₂, and in an earlier test by 38 in VN."}, "notes": ["The spectrum is that of independent particles, without local fields or spin–orbit coupling. The free electrons' damping isn't calculated, but taken as 0.1 eV. The transitions between bands are smeared by 0.1 eV, and their lifetimes, which would smooth peaks and dips, are left out.", "A reflectance is a flat surface's at normal incidence, and the colour is that of its mirror reflection in daylight. They and ε are means over polarisations. The film is free-standing and has that mean ε, and the sunlight is AM1.5G. The sphere is far smaller than the wavelength, and a value for a range is a mean over photon energy.", "r²SCAN misplaces the f levels of La, so the transitions from or to them are unreliable.", "The lowest plasmon is taken as the first energy at which ε₁ rises through zero with an ε₂ under 2, or under 5 if that zero is sharp. The strongest peak of energy loss can lie far higher. Over 8 eV ε₁ often grazes zero, so the plasmon can be many eV wide, and another zero could have counted. Its energy hasn't been tested against measurement."], "values": {"unscreened_plasma_energy_of_free_electrons_eV": 3.0, "least_unscreened_plasma_energy_over_polarisations_eV": 2.32, "polarisation_of_plasmon_and_onset": "in the direction in which the crystal conducts best", "lowest_plasmon_eV": 14.55, "interband_onset_eV": null, "reflectance_percent": {"450 nm": 50, "550 nm": 59, "633 nm": 62, "650 nm": 62}, "permittivity_at_633_nm": {"ε1": -7.5, "ε2": 19}, "interband_ε2": {"0.5 eV": 77, "0.75 eV": 56, "1 eV": 43, "1.25 eV": 38, "1.5 eV": 31, "2 eV": 19, "3 eV": 11, "5 eV": 8.3}, "plasmonic_quality_−ε1/ε2_at_633_nm": 0.39, "colour_CIELAB": {"L*": 81, "a*": -1, "b*": 7, "C*": 7}, "sunlight_absorbed_by_an_opaque_piece_percent": 38, "daylight_through_a_10_nm_film_percent": 26, "width_of_hyperbolic_range_eV": 0.0, "absorption_of_a_small_sphere_in_water_um2_per_um3": {"400 to 700 nm": 19, "700 to 1350 nm": 4.3}, "mean_interband_ε2_from_800_to_2500_nm": 47}, "structure": {"cell": {"a": 15.973, "b": 4.346, "c": 9.635, "beta": 124.55}, "sites": [["La", "2a", 0, 0, 0], ["La", "4i", 0.3086, 0, 0.3043], ["Pt", "4i", 0.118, 0, 0.8465], ["Pt", "4i", 0.3415, 0, 0.7157], ["Al", "2c", 0, 0, 0.5], ["Al", "4i", 0.1565, 0, 0.426], ["Al", "4i", 0.3198, 0, 0.9761], ["Al", "4i", 0.4957, 0, 0.7066]], "relaxed_in": "r²SCAN", "starting_structure": "a calculated one from the Alexandria database"}, "ground_state": {"method": "r²SCAN", "program": "dft", "energy_above_hull_meV_per_atom": 50, "magnetic_order": "none"}, "notes_on_the_results": {"notes": ["The free electrons' plasma energy is 3.00 eV (4.0 along b, 2.5 nearly perpendicular to the bc plane and 2.3 at 5° from c). The plasmon is given for light polarised in the direction in which the crystal conducts best. That polarisation's ε₁ first rises through zero at 4.44 eV, but with an ε₂ of 7.4 that is too damped to count as a plasmon. The lowest zero that is sharp, or has little loss, is the plasmon at 14.55 eV.", "For light polarised in the direction in which the crystal conducts best, the ε₂ of the transitions between bands is already over 1 at 0.3 eV, the lowest energy that is looked at, so no onset is given. A clear window, in which it stays under 1 just above the plasmon, is looked for only where the plasmon lies under 5 eV.", "At 633 nm, depending on the polarisation, the reflectance runs from 59 to 65%, a contrast of 6 points.", "The absorption of a small sphere of it in water has no strong, clear peak between 0.5 and 5 eV, but rises to 56 μm² per μm³ by 5 eV. The sphere's plasmon needs ε₁ near −3.5 and a small ε₂.", "From 3.20 eV to 4.26 eV, ε₁ is negative for one polarisation and positive for another, and that is the widest of several such stretches. But to count as hyperbolic it has to be larger in size than ε₂ in both, and no such range is 0.05 eV wide. Within that stretch it comes nearest at 3.56 eV, where ε is −3.1 + 9.2i at 20° from c and 0.97 + 9.9i at 55° from a."]}, "run_times": {"this_property": ["r²SCAN single point with independent-particle optics (14 atoms, 240 k-points, 201 bands, k·p interpolation between the k-points): 69 s on 16 vCPUs (AMD EPYC)."]}}